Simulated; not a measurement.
{"formula": "CaAu2SiTe4", "space_group": "I222", "property": "orbital make-up of the electronic states", "method": {"name": "r²SCAN+rVV10, with Löwdin's projections of the states", "program": "our DFT code", "known_error": "In our tests on 61 crystals, our DFT code and VASP agreed within 0.05 eV on a centre and 1 point on a share nine times in ten, but another choice of orbitals often changes a share by 10 to 60% of itself, and typically moves a centre by 0.1 eV, or by 0.3 for an early metal's d and 0.7 for a metal's p."}, "notes": ["Our DFT code projects the states on free atoms' orbitals, made orthogonal by Löwdin's method, and our own script averages over energy, so counts and shares are approximate.", "A shell's centre is the mean energy of the middle 80% of its filled states, over all its element's atoms, and its marks are the means around their 10% and 90% points. Its count includes its share of the bonds, so a formally empty shell has one too.", "Energies are from the valence-band top, and states are counted down to −12 eV, or −17 for Si 3p, Te 5s and Te 5p. A shell may have gaps between its marks, so its centre is a mean and needn't be a level. Weight in a distant band can pull a mark far out, and the centre too.", "The shares of the highest filled and the lowest empty state are means over any states that are degenerate with them. Those within 0.3 eV can differ, since a flatter band nearby can outweigh that state.", "The empty d shell of Ca is projected on for the shares, and not for the counts.", "The d shell of Ca is wide enough to take in part of the neighbours' states, so its weight in the filled states can be too high.", "These states are calculated without spin–orbit coupling, which would split Au 5d and Te 5p.", "The remaining notes are on the crystal's structure and ground state.", "Without spin–orbit coupling, a narrow gap in r²SCAN+rVV10 of a compound of Sb, Te, Hg or Tl can be too wide as well as too narrow."], "values": {"filled_shells": {"Au 5d": {"electrons_per_atom": 9.8, "centre_eV": -3.37, "lower_mark_eV": -4.7, "upper_mark_eV": -1.9}, "Si 3p": {"electrons_per_atom": 2.5, "centre_eV": null, "lower_mark_eV": null, "upper_mark_eV": -2.0}, "Te 5s": {"electrons_per_atom": 1.8, "centre_eV": -11.21, "lower_mark_eV": -12.6, "upper_mark_eV": -6.1}, "Te 5p": {"electrons_per_atom": 4.5, "centre_eV": -2.73, "lower_mark_eV": -5.5, "upper_mark_eV": -0.9}}, "shares_within_0.3_eV_of_the_valence_band_top_percent": {"Te 5p": 45, "Au 5d": 21, "Te 5s": 2, "Ca 3d": 2, "Si 3p": 1, "the rest": 30}, "shares_within_0.3_eV_of_the_conduction_band_bottom_percent": {"Te 5p": 43, "Ca 3d": 9, "Au 5d": 4, "Si 3p": 2, "the rest": 42}, "shares_of_the_highest_filled_state_percent": {"Te 5p": 33, "Au 5d": 22, "Te 5s": 2, "Si 3p": 2, "Ca 3d": 1, "the rest": 40}, "shares_of_the_lowest_empty_state_percent": {"Te 5p": 43, "Ca 3d": 9, "Au 5d": 5, "the rest": 43}}, "structure": {"cell": {"a": 7.111, "b": 7.618, "c": 9.038}, "sites": [["Ca", "2a", 0, 0, 0], ["Au", "4h", 0.5, 0.3025, 0], ["Si", "2d", 0, 0.5, 0], ["Te", "8k", 0.2022, 0.31, 0.1677]], "relaxed_in": "r²SCAN+rVV10", "starting_structure": "a calculated one from the Alexandria database"}, "ground_state": {"method": "r²SCAN+rVV10", "program": "our DFT code", "energy_above_hull_meV_per_atom": 96, "magnetic_order": "none"}, "notes_on_the_results": {"notes": ["Part of Si 3p lies far down, among the s bands, which pull its lower mark down to −11.5 eV, and can pull its centre too, which comes out at −5.17 eV, so neither is given as a value.", "The rest of the states lies in shells that aren't named, such as most elements' outer s, or in no orbital, as between the atoms. At the conduction-band bottom and highest filled state it is so large that the named shells are a poor description. Most metals' empty p shells aren't projected on, so their neighbours' counts and shares take in part of that weight."]}, "run_times": {"this_property": ["Our DFT code, r²SCAN+rVV10 single point with density of states, 2 runs (8 atoms, 6×6×6 k-mesh, 11×11×11 k-mesh for the density of states): 46 to 49 s each on 16 vCPUs (AMD EPYC).", "Of these, the runs added for the analysis of the shells (methods run: r²SCAN+rVV10) used 12 vCPU-minutes.", "Of these, the runs added for the analysis of the band edges (methods run: r²SCAN+rVV10) used 13 vCPU-minutes.", "A calculation may also rest on runs that weren't added for it."]}}